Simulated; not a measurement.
{"formula": "CrFeRu2", "space_group": "Amm2", "property": "relaxed structure and formation energy", "method": {"name": "r²SCAN", "program": "dft", "known_error": "On magnetic metals in our tests, it missed measured formation enthalpies by 0.08 eV per atom and volumes by 2% on average. Its competing phases and elements may have used any of our builds. Put on one zero, their energies agreed within 0.13 meV per atom in nine of ten, but about one magnetic run in fifty ended in another state."}, "notes": ["A learned potential took the relaxation's first steps, and DFT finished it. No distortion of lower symmetry was looked for, except any that an order of spins or orbitals brings, so the crystal may be unstable against one.", "The hull is built from a list of measured and predicted phases of these elements, in the same method. Most of those were relaxed by a learned potential and then loosely by DFT, which in a few left the potential's cell as it was.", "In our tests the cohesive energies of 22 transition metals missed by 0.4 eV per atom on average, and a compound carries its elements' errors in proportion.", "The states at the Fermi level are averaged over about 0.1 eV.", "A label such as Ru1 counts that element's sites, in the structure's order.", "r²SCAN puts the magnetic metals Cr, Fe and Co too low in energy beside many of their compounds, so one that has been made can seem unstable, most of all where that element is among its competing phases. In our tests, the formation energies of CoSb, Co₂P, Zr₂Co, HfCo₂, FeGe, FeSi and Cr₃Si lay about 0.1 to 0.2 eV per atom above measured ones, but those of Pt's alloys with Cr or Fe (CrPt₃, FePt, FePt₃ and Fe₃Pt) lay about as far below.", "r²SCAN can give a metal moments that are too large, or that the real one lacks, and can choose the wrong order."], "caution": "Some of these results are doubtful; see the notes after them.", "values": {"formation_energy_eV_per_atom": 0.166, "energy_above_hull_meV_per_atom": 166, "cohesive_energy_eV_per_atom": 5.02, "band_gap_eV": 0.0, "states_at_fermi_level_per_eV_per_atom": 0.94, "unenhanced_sommerfeld_coefficient_mJ_per_K2_per_mol_of_atoms": 2.21, "density_g_per_cm3": 9.95, "volume_Å3_per_atom": 12.94, "magnetic_order": "antiferromagnetic", "kind_of_order_is_decided_in_this_method": true, "net_moment_μB_per_formula_unit": 0.0, "dimensions_of_bonding": 3, "is_polar": true, "nearest_neighbours_Å": {"Cr–Fe": 2.38, "Cr–Ru": 2.49, "Fe–Ru": 2.52}, "neighbours": {"Cr": "2 Fe at 2.38 Å, 7 Ru (1 at 2.49, 4 at 2.64 and 2 at 2.70 Å) and 2 Cr at 2.65 Å", "Fe": "2 Cr at 2.38 Å, 7 Ru (1 at 2.52, 4 at 2.65 and 2 at 2.68 Å) and 2 Fe at 2.65 Å", "Ru1": "3 Cr (1 at 2.49 and 2 at 2.70 Å), 6 Ru (2 at 2.65 and 4 at 2.80 Å) and 4 Fe at 2.65 Å", "Ru2": "3 Fe (1 at 2.52 and 2 at 2.68 Å), 4 Cr at 2.64 Å and 6 Ru (2 at 2.65 and 4 at 2.80 Å)"}, "lowest_mixture_of_other_formulas": [{"formula": "Ru", "share_of_atoms": 0.5}, {"formula": "Cr", "share_of_atoms": 0.25}, {"formula": "Fe", "share_of_atoms": 0.25}], "energy_above_that_mixture_meV_per_atom": 166}, "structure": {"cell": {"a": 4.035, "b": 2.648, "c": 9.687}, "sites": [["Cr", "2a", 0, 0, 0], ["Fe", "2b", 0.5, 0, 0.1297], ["Ru", "2a", 0, 0, 0.7432], ["Ru", "2b", 0.5, 0, 0.3894]], "relaxed_in": "r²SCAN", "before_relaxation": {"source": "a calculated one from the Alexandria database", "space_group": "Amm2", "cell": {"a": 3.982, "b": 2.654, "c": 9.496}, "sites": [["Cr", "2a", 0, 0, 0], ["Fe", "2b", 0.5, 0, 0.1197], ["Ru", "2a", 0, 0, 0.7308], ["Ru", "2b", 0.5, 0, 0.387]]}}, "notes_on_the_results": {"notes": ["The formation energy is relative to antiferromagnetic bcc Cr, ferromagnetic bcc Fe and hcp Ru.", "Another structure of this formula, one built by analogy in space group Fm-3m, lies 57 meV per atom below the crystal. That structure has a formation energy of 0.109 eV per atom and 13.2 Å³ per atom, and is listed with 4 atoms in its primitive cell. On its own mesh of k-points, that structure's gap is zero in r²SCAN.", "In its magnetic order, a distortion strains the crystal by up to 0.7% and shifts atoms by up to 0.02 Å, which is averaged out in the structure that is given."]}, "run_times": {"relaxation_and_ground_state": ["The learned potential PET-OMat, first guess at the structure, which DFT may not use (4 atoms): 11 s on 4 vCPUs (AMD EPYC).", "r²SCAN single point (4 atoms, 200 k-points, spin-polarised): 52 s on 4 vCPUs (AMD EPYC).", "r²SCAN relaxation, 4 runs (spin-polarised): from 22 s (4 atoms, 756 k-points, 7 steps) to 2.2 min (8 atoms, 392 k-points, 8 steps) on 16 vCPUs (Intel Xeon), summing to 4.0 min.", "r²SCAN relaxation (4 atoms, 756 k-points, 8 steps): 31 s on 4 vCPUs (Intel Xeon).", "r²SCAN single point, 8 runs (light settings): from 12 s (4 atoms, 800 k-points) to 49 s (8 atoms, 400 k-points, spin-polarised) on 4 vCPUs (Intel Xeon), summing to 3.7 min.", "r²SCAN single point, 6 runs (8 atoms, spin-polarised): from 17 s (400 k-points, light settings) to 33 s (864 k-points) on 16 vCPUs (Intel Xeon), summing to 2.3 min.", "r²SCAN single point with band energies (8 atoms, 864 k-points, bands at 567 k-points, spin-polarised): 62 s on 16 vCPUs (Intel Xeon).", "Together these used 2.3 vCPU-hours."]}}